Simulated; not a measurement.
{"formula": "K2MnBr4Cl2", "space_group": "C2/m", "property": "effective masses", "method": {"name": "r²SCAN+U+rVV10 without spin–orbit coupling or phonons, as the bare bands' conductivity masses, averaged over each edge's carriers at 300 K", "program": "The DFT code and BoltzTraP2 26.3.1", "known_error": "We have no test on magnets, whose masses depend strongly on the functional and the U."}, "notes": ["A carrier's mass is the harmonic mean over directions.", "The distance to the next band is the least at one k-point, among the states within 0.1 eV of the edge.", "The masses are averaged over magnetic domains.", "The moments are held in their order, which a real crystal may have lost at 300 K. Another order, even of nearly the same energy, can halve or double a heavy mass.", "These masses can depend strongly on the U, and with the same U two codes differed by a quarter in one of our tests. Real carriers in such a crystal may hop as small polarons, which are left out.", "The remaining notes are on the crystal's structure and ground state.", "In our tests on five chlorides and bromides, the gap in r²SCAN with a U was up to 1.5 eV too narrow.", "r²SCAN+U+rVV10 can choose the wrong magnetic order, or give one to a crystal that really has none."], "caution": "Some of these results are doubtful; see the notes after them.", "structure": {"cell": {"a": 12.07, "b": 7.119, "c": 7.27, "beta": 127.26}, "sites": [["K", "4i", 0.2483, 0, 0.7691], ["Mn", "2a", 0, 0, 0], ["Br", "8j", 0.0234, 0.2446, 0.2638], ["Cl", "4i", 0.2357, 0, 0.1958]], "relaxed_in": "r²SCAN+U+rVV10 (U = 1.7 eV on Mn)", "starting_structure": "a calculated one, made by putting other elements into a structure from the Materials Project or the Crystallography Open Database and relaxing it with the learned potential PET-OMat"}, "values": {"electron_mass_mₑ": 2.1, "electron_masses_by_direction_mₑ": {"along c": 1.1, "normal to the bc plane": 3.4, "along b": 5.4}, "electron_density_of_states_mass_mₑ": 4.2, "effective_density_of_conduction_states_at_300_K_per_cm3": 2.2e+20, "distance_to_the_next_conduction_band_of_its_spin_eV": 0.29, "hole_mass_mₑ": 1.2, "hole_masses_by_direction_mₑ": {"along b": 0.71, "along c": 0.86, "normal to the bc plane": 34}, "hole_density_of_states_mass_mₑ": 2.3, "effective_density_of_valence_states_at_300_K_per_cm3": 8.8e+19, "distance_to_the_next_valence_band_of_its_spin_eV": 0.21}, "ground_state": {"method": "r²SCAN+U+rVV10", "program": "dft", "energy_above_hull_meV_per_atom": 60, "magnetic_order": "antiferromagnetic"}, "notes_on_the_results": {"notes": ["The gap of these bands, 0.54 eV, is well under HSE06's, 1.21, but HSE06 can overstate the gaps of such compounds, so either may be the nearer.", "The real crystal may be a metal, without these band edges.", "The magnetic cell is twice as large as the crystal's primitive cell. That folds the bands, so the next band can be the same one, brought from another wavevector."]}, "run_times": {"this_property": ["r²SCAN+U+rVV10 single point with band energies, 7 runs (18 atoms, 80 k-points, spin-polarised): from 33 s (bands at 1 k-point) to 2.1 min (bands at 320 k-points) on 16 vCPUs (Intel Xeon), summing to 8.7 min.", "BoltzTraP2, band interpolation and Boltzmann transport (18 atoms, 16 bands, 682 irreducible k-points): 40 s on 4 vCPUs (AMD EPYC).", "Together these used 2.4 vCPU-hours."]}}